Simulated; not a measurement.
{"formula": "Pd8Ga2Se", "space_group": "C2/m", "property": "electric field gradients and quadrupole couplings", "method": {"name": "r²SCAN", "program": "dft", "known_error": "In our tests on 74 crystals, 83 quadrupole couplings of various elements lay typically 10% from the measured ones, and within 25% four times in five, though small ones can be far off."}, "notes": ["The gradients are for atoms at rest. Vzz is the tensor's principal value of largest size. A coupling is the size of eQVzz/h, for the isotope's tabulated quadrupole moment Q (Stone, IAEA, INDC(NDS)-0833, 2021). A site's number counts its element's sites in the structure's order."], "caution": "Some of these results are doubtful; see the notes after them.", "values": {"sites": {"Pd1": {"Vzz_1e21_V_per_m2": null}, "Pd2": {"Vzz_1e21_V_per_m2": null}, "Pd3": {"Vzz_1e21_V_per_m2": null}, "Pd4": {"Vzz_1e21_V_per_m2": null}, "Ga": {"Vzz_1e21_V_per_m2": 0.99, "asymmetry": 0.6, "Vzz_axis": "at 47° to its shortest bond (to Pd)", "isotope": "69Ga", "quadrupole_coupling_size_MHz": 4.08, "highest_NQR_line_MHz": 2.16}, "Se": {"Vzz_1e21_V_per_m2": -3.41, "asymmetry": 0.78}}}, "structure": {"cell": {"a": 14.935, "b": 4.144, "c": 5.722, "beta": 107.63}, "sites": [["Pd", "4i", 0.0967, 0, 0.4518], ["Pd", "4i", 0.1628, 0, 0.959], ["Pd", "4i", 0.2954, 0, 0.7005], ["Pd", "4i", 0.4743, 0, 0.2357], ["Ga", "4i", 0.3164, 0, 0.2944], ["Se", "2a", 0, 0, 0]], "relaxed_in": "r²SCAN", "starting_structure": "a calculated one from the Alexandria database"}, "ground_state": {"method": "r²SCAN", "program": "dft", "energy_above_hull_meV_per_atom": 24, "magnetic_order": "none"}, "notes_on_the_results": {"notes": ["In 10²¹ V/m², Vzz comes out as −3.67 (asymmetry 0.78) at Pd1, −1.41 (asymmetry 0.74) at Pd2, +1.63 (asymmetry 0.15) at Pd3 and +4.77 (asymmetry 0.81) at Pd4. That isn't given as a value, since it's what is left of large parts that cancel, on which our codes have disagreed.", "By Löwdin's projections, Ga's p orbital along the axis of Vzz holds 0.72 electrons, and the two across it 0.73 each on average. These counts move charge from anions to cations, so they compare only between sites with like neighbours, and to about 0.03 electron. In our tests an imbalance of under 0.2 electron followed the gradient poorly.", "At Se, a coarser mesh of k-points may change the gradient by up to a quarter, or by 0.04 × 10²¹ V/m² where it is small.", "Where the asymmetry is near 1, Vzz's sign and axis say little.", "The remaining notes are on the crystal's structure and ground state.", "Another structure of this formula, one built by analogy with a form of Pd₈In₂Se, in space group P4/mmm, lies 5 meV per atom below the crystal."]}, "run_times": {"this_property": ["r²SCAN single point with electric field gradients, 2 runs (11 atoms): 16 s (576 k-points) and 33 s (1,296 k-points) on 16 vCPUs (AMD EPYC).", "r²SCAN single point (11 atoms, 576 k-points): 21 s on 16 vCPUs (AMD EPYC).", "Together these used 19 vCPU-minutes."]}}